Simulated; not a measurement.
{"formula": "LaAg8Ga4", "space_group": "I4/mmm", "property": "optical response and colour of a metal", "method": {"name": "r²SCAN", "program": "dft", "known_error": "In our tests on 21 metals, its reflectance near 633 nm missed the measured one by 4 percentage points in the median, but by 19 to 28 in copper, TiN and AuAl₂, and in an earlier test by 38 in VN."}, "notes": ["The spectrum is that of independent particles, without local fields or spin–orbit coupling. The free electrons' damping isn't calculated, but taken as 0.1 eV. The transitions between bands are smeared by 0.1 eV, and their lifetimes, which would smooth peaks and dips, are left out.", "A reflectance is a flat surface's at normal incidence, and the colour is that of its mirror reflection in daylight. They and ε are means over polarisations. The film is free-standing and has that mean ε, and the sunlight is AM1.5G. The sphere is far smaller than the wavelength, and a value for a range is a mean over photon energy.", "r²SCAN puts the filled d bands of Ag too high, so any transitions from them begin too low, in a true metal by some tenths of an eV. r²SCAN misplaces the f levels of La, so the transitions from or to them are unreliable.", "The lowest plasmon is taken as the first energy at which ε₁ rises through zero with an ε₂ under 2, or under 5 if that zero is sharp. The strongest peak of energy loss can lie far higher. Over 8 eV ε₁ often grazes zero, so the plasmon can be many eV wide, and another zero could have counted. Its energy hasn't been tested against measurement."], "values": {"unscreened_plasma_energy_of_free_electrons_eV": 5.01, "least_unscreened_plasma_energy_over_polarisations_eV": 4.5, "polarisation_of_plasmon_and_onset": "along c", "lowest_plasmon_eV": 10.11, "interband_onset_eV": null, "reflectance_percent": {"450 nm": 63, "550 nm": 68, "633 nm": 69, "650 nm": 70}, "permittivity_at_633_nm": {"ε1": -13, "ε2": 18}, "interband_ε2": {"0.5 eV": 72, "0.75 eV": 56, "1 eV": 43, "1.25 eV": 46, "1.5 eV": 31, "2 eV": 18, "3 eV": 8.3, "5 eV": 4.8}, "plasmonic_quality_−ε1/ε2_at_633_nm": 0.72, "colour_CIELAB": {"L*": 86, "a*": -1, "b*": 4, "C*": 4}, "sunlight_absorbed_by_an_opaque_piece_percent": 30, "daylight_through_a_10_nm_film_percent": 25, "width_of_hyperbolic_range_eV": 0.0, "absorption_of_a_small_sphere_in_water_um2_per_um3": {"400 to 700 nm": 19, "700 to 1350 nm": 3.4}, "mean_interband_ε2_from_800_to_2500_nm": 48}, "structure": {"cell": {"a": 9.424, "c": 5.31}, "sites": [["La", "2a", 0, 0, 0], ["Ag", "8i", 0.3506, 0, 0], ["Ag", "8j", 0.2811, 0.5, 0], ["Ga", "8f", 0.25, 0.25, 0.25]], "relaxed_in": "r²SCAN", "starting_structure": "a calculated one from the Alexandria database"}, "ground_state": {"method": "r²SCAN", "program": "dft", "energy_above_hull_meV_per_atom": 55, "magnetic_order": "none"}, "notes_on_the_results": {"notes": ["The free electrons' plasma energy is 5.01 eV (4.5 across c and 5.9 along c). The plasmon is given for light polarised along c, where the crystal conducts best. With the transitions between bands, the lowest plasmon lies at 10.11 eV, where that polarisation's ε₁ rises through zero and ε₂, with the free electrons' part, is 1.6.", "For light polarised along c, the ε₂ of the transitions between bands is already over 1 at 0.3 eV, the lowest energy that is looked at, so no onset is given. A clear window, in which it stays under 1 just above the plasmon, is looked for only where the plasmon lies under 5 eV.", "At 633 nm, depending on the polarisation, it reflects 67% across c and 73% along c, a contrast of 6 points.", "The absorption of a small sphere of it in water has no strong, clear peak between 0.5 and 5 eV, but rises to 108 μm² per μm³ by 5 eV. The sphere's plasmon needs ε₁ near −3.5 and a small ε₂."]}, "run_times": {"this_property": ["r²SCAN single point with independent-particle optics (13 atoms, 256 k-points, 128-point k-mesh for the optics, 191 bands, k·p interpolation between the k-points): 3.2 min on 4 vCPUs (Intel Xeon)."]}}